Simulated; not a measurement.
{"formula": "Ni2MnPtO8", "space_group": "P2/m", "property": "plasma frequency and Fermi velocity", "method": {"name": "r²SCAN+U (U = 2.4 eV on Ni and 1.7 eV on Mn)", "program": "The DFT code and BoltzTraP2 26.3.1", "known_error": "In our tests on 28 metals, its plasma frequencies missed the measured ones by 13% in the median and were mostly too high, most of all in the magnets Fe and FeSn, at 1.7 and 2.6 times the measured."}, "notes": ["BoltzTraP2 interpolated the bands from 1342 irreducible k-points. The sums over the Fermi surface are at 300 K, without spin–orbit coupling. The plasma frequency is Drude's, unscreened. All electrons are taken to have one mean free path λ, which isn't calculated. Correlations that make electrons heavier are left out.", "These figures depend on the U, and this method can leave a real Mott insulator metallic.", "These are the figures of the magnetic order that is given, and can change much with that order.", "The remaining notes are on the crystal's structure and ground state.", "The magnetic orders were compared without spin–orbit coupling, which is strong on Pt, and can change which is lowest.", "r²SCAN+U can choose the wrong magnetic order, or give one to a crystal that really has none."], "caution": "The crystal's structure or ground state is in some doubt; see the notes after the results.", "structure": {"cell": {"a": 4.325, "b": 5.929, "c": 4.492, "beta": 90.73}, "sites": [["Ni", "2i", 0, 0.2457, 0], ["Mn", "1g", 0.5, 0, 0.5], ["Pt", "1h", 0.5, 0.5, 0.5], ["O", "2m", 0.2259, 0, 0.1678], ["O", "2n", 0.2233, 0.5, 0.1613], ["O", "4o", 0.2734, 0.2417, 0.665]], "relaxed_in": "r²SCAN+U (U = 2.4 eV on Ni and 1.7 eV on Mn)", "starting_structure": "a calculated one from the Alexandria database"}, "values": {"plasma_frequency_eV": 1.89, "rms_fermi_velocity_1e5_m_per_s": 2.23, "resistivity_times_mean_free_path_1e-16_ohm_m2": 34.1, "lowest_plasma_frequency_eV": 1.44, "highest_plasma_frequency_eV": 2.47, "resistivity_times_mean_free_path_along_best_axis_1e-16_ohm_m2": 21.8, "resistivity_times_mean_free_path_along_worst_axis_1e-16_ohm_m2": 49.6, "spin_polarisation_of_current_percent": 100}, "ground_state": {"method": "r²SCAN+U", "program": "dft", "energy_above_hull_meV_per_atom": 123, "magnetic_order": "ferrimagnetic"}, "notes_on_the_results": {"notes": ["The plasma frequency is 2.47 eV at 4° from [101], 1.59 along b and 1.44 at 6° from [10−1], with a root mean square of 1.89.", "The resistivity times λ is 21.8 × 10⁻¹⁶ Ω m² at 2° from [101], 45.7 along b and 49.6 at 4° from [10−1], with a harmonic mean of 34.1.", "The mean plasma frequency is 1.89 eV for the majority spin and 0.00 eV for the minority spin, which add in squares. In these sums the two spins have 0.26 and 0.00 states per eV and atom. With one relaxation time, the current's spin polarisation is 100%, in favour of the majority spin.", "The remaining notes are on the crystal's structure and ground state.", "The crystal comes out as a metal with its U, which suits insulators: a U favours moments, and an order of charges or orbitals that would open a gap can be missed."]}, "run_times": {"this_property": ["r²SCAN+U single point with band energies, 7 runs (12 atoms, 768 k-points, spin-polarised): from 30 s (bands at 320 k-points) to 68 s (bands at 500 k-points) on 16 vCPUs, summing to 4.8 min.", "BoltzTraP2, band interpolation and Boltzmann transport, 3 runs (12 atoms, 8 bands): from 4 s (198 irreducible k-points) to 9 s (1,342 irreducible k-points) on 4 vCPUs (Intel Xeon), summing to 18 s.", "Together these used 78 vCPU-minutes."]}}